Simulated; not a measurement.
{"formula": "La5B2N6", "space_group": "C2/m", "property": "vacancy", "of": {"defect": "N vacancy", "site": ["N", "4i", 0.3438, 0, 0.922], "charge": 0}, "method": {"name": "r²SCAN supercell, relaxed in a fixed cell", "program": "dft", "known_error": "In 25 pure metals the vacancy's energy was 0.3 eV from the measured one on average and up to 1.1 eV off; no alloy or metallic compound was checked, and of magnetic compounds only two oxides, whose O vacancies were 0.3 and 0.9 eV too high."}, "notes": ["It is in a supercell of 78 atoms that repeats every 11.0 Å.", "Its cell was run without spin, so no moment was looked for.", "In the compound the chemical potential of N is at most its element's, and wherever it is lower, the vacancy costs less by as much.", "An element's sites are numbered in the order in which the structure lists them."], "structure": {"cell": {"a": 12.561, "b": 3.699, "c": 9.051, "beta": 105.55}, "sites": [["La", "2a", 0, 0, 0], ["La", "4i", 0.3083, 0, 0.1816], ["La", "4i", 0.3751, 0, 0.6257], ["B", "4i", 0.0546, 0, 0.5888], ["N", "4i", 0.0258, 0, 0.7363], ["N", "4i", 0.1707, 0, 0.5824], ["N", "4i", 0.3438, 0, 0.922]], "relaxed_in": "r²SCAN", "starting_structure": "a measured one from the Crystallography Open Database"}, "values": {"formation_energy_with_its_atom_put_in_its_element_eV": 2.98, "the_same_with_no_atom_moved_eV": 3.51, "element_as": "N₂ molecules", "change_of_net_moment_muB": null}, "ground_state": {"method": "r²SCAN", "program": "dft", "energy_above_hull_meV_per_atom": 0, "magnetic_order": "none"}, "notes_on_the_results": {"notes": ["Of the sites that DFT relaxed, the cheapest is N3.", "Relaxing moves the nearest atoms: 6 La by 0.12 Å outwards on average.", "A learned potential (PET-OMat) gave DFT its first guesses, and found no other low minimum by pushing the atoms around this vacancy. Also relaxed: N2, 0.09 eV higher (its largest move is N's 0.16 Å); N1, 0.33 eV higher (its largest move is La's 0.10 Å). Part of that comparison is only on the relaxation's coarser k-points."]}, "run_times": {"this_property": ["The learned potential PET-OMat, relaxations of a supercell with a vacancy (77 atoms, 3 defect positions): 33 s on 16 vCPUs (Intel Xeon).", "r²SCAN relaxation in a fixed cell, 4 runs (16 k-points): from 54 s to 60 s (both of those: 77 atoms, 6 steps) on 16 vCPUs (AMD EPYC), summing to 3.8 min.", "r²SCAN single point, 6 runs: from 31 s (77 atoms, 16 k-points) to 4.1 min (77 atoms, 135 k-points) on 16 vCPUs (AMD EPYC), summing to 10 min.", "r²SCAN single point (13 atoms, 96 k-points): 10 s on 4 vCPUs (AMD EPYC).", "Together these used 3.9 vCPU-hours.", "Its runs, timed or not, include those on the perfect crystal, but not any shared ones behind its element's energy."]}}